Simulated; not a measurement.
{"formula": "PtAuZn2", "space_group": "Pmmm", "property": "electric field gradients and quadrupole couplings", "method": {"name": "r²SCAN", "program": "dft", "known_error": "These runs use's own PAW data, which differ from the ground state's."}, "notes": ["The gradients are for atoms at rest. Vzz is the tensor's principal value of largest size. A coupling is the size of eQVzz/h, for the isotope's tabulated quadrupole moment Q (Stone, IAEA, INDC(NDS)-0833, 2021).", "Spin–orbit coupling is left out, which can move the gradients at and beside Pt and Au. In our tests it moved some heavy elements' by next to nothing, and Bi's in Bi₂Se₃ by over half.", "We haven't compared a gradient at Pt with measurement, so the known error doesn't cover it."], "caution": "Some of these results are doubtful; see the notes after them.", "values": {"sites": {"Pt": {"Vzz_1e21_V_per_m2": 11.1, "asymmetry": 0.58}, "Au": {"Vzz_1e21_V_per_m2": -14.2, "asymmetry": 0.84, "Vzz_axis": "along c (towards a neighbouring Pt)", "isotope": "197Au", "quadrupole_coupling_size_MHz": 188, "highest_NQR_line_MHz": 105}, "Zn": {"Vzz_1e21_V_per_m2": -2.23, "asymmetry": 0.4, "isotope": "67Zn", "quadrupole_coupling_size_MHz": 6.58, "highest_NQR_line_MHz": 1.92}}}, "structure": {"cell": {"a": 2.884, "b": 3.651, "c": 5.646}, "sites": [["Pt", "1a", 0, 0, 0], ["Au", "1c", 0, 0, 0.5], ["Zn", "2t", 0.5, 0.5, 0.2371]], "relaxed_in": "r²SCAN", "starting_structure": "a calculated one from the Alexandria database"}, "ground_state": {"method": "r²SCAN", "program": "dft", "energy_above_hull_meV_per_atom": 19, "magnetic_order": "none"}, "notes_on_the_results": {"notes": ["By Löwdin's projections in the DFT code, Au's d orbitals hold 9.75 electrons, and dxy + dx²−y² − (dxz + dyz)/2 − dz² is +0.04, with z along the axis of Vzz. These counts move charge from anions to cations, so they compare only between sites with like neighbours, and to about 0.03 electron. A positive imbalance makes Vzz more positive, but uneven p orbitals, which aren't counted, often outweigh it.", "The gradient at Pt is what is left of large parts that cancel.", "The gradient at Au is less sure than the known error says. Those of linear gold(I) were 11 to 38% too small, and those of square-planar gold(III) up to 1.9 mm/s off, most of all where the measured one is near zero.", "At Pt and Zn, a coarser mesh of k-points may change the gradient by up to a quarter, or by 0.04 × 10²¹ V/m² where it is small.", "Where the asymmetry is near 1, Vzz's sign and axis say little."]}, "run_times": {"this_property": ["r²SCAN single point with electric field gradients (4 atoms, 16,464 k-points): 2.4 min on 4 vCPUs (Intel Xeon).", "r²SCAN single point with electric field gradients on a coarser k-mesh as a check (4 atoms, 6,160 k-points): 50 s on 4 vCPUs (Intel Xeon).", "r²SCAN single point (4 atoms, 3,528 k-points): 33 s on 4 vCPUs (AMD EPYC).", "Together these used 15 vCPU-minutes."]}}